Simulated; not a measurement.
{"material": "amorphous Ta₅₄Hf₄₆ oxide", "family": "optical oxide films and glasses", "design": {"base": "Ta", "second": "Hf", "second_percent": 46, "third": null, "third_percent": 0, "fourth": null, "fourth_percent": 0}, "nominal_atomic_percent": {"Hf": 14.07, "O": 69.42, "Ta": 16.51}, "method": "One cell of this glass, which learned potentials quenched from the melt and DFT then relaxed. One cell's values scatter about the glass's. Springs kept the hot anions from pairing. So fast a quench leaves more disorder than a real glass has, and the composition may really crystallise or unmix. VASP then calculated the cells in r²SCAN+rVV10 at one k-point, without spin. A cell counts as relaxed if no force is over 0.15 eV/Å. A learned potential proposes how the ions follow a strain or a field, and directions in which it slides are pinned. That can leave one cell's modulus a fifth too high. The moduli are Voigt's averages, an upper bound. Neighbours are counted within 1.32 times the cation's usual distance to its three nearest anions, and their means are over the cations. The mean bond length averages each kind of bond's median. The formation energy is from the elements' crystals and molecules, whose runs had their own cutoff and k-meshes, with no correction. The electrons' responses are plain r²SCAN's. The spectrum is of independent electrons on a finer mesh, with the empty bands raised by HSE06's shift. Tauc's line is fitted where α is 30,000 to 200,000 per cm, and no gap is given where it ends well below the cells' lowest transitions. The index is at 633 nm, from ε∞ in a finite field, with that spectrum's dispersion.", "check_against_measurements": {"summary": "Against measurements on dense films and bulk glasses of oxides and oxynitrides, this method's mean error, and its root-mean-square error in a change, were: density 1% low and 5% (45 cases); Young's modulus 18% low and 21% (29 cases); index 1% high and 3% (34 cases); dielectric constant κ 3% low and 37% (76 cases); Tauc gap 13% low and 23% (31 cases, and 1 with no value). Over amorphous materials of all sorts, they were 1% high and 2% for 50 bond lengths, and 1% high and 13% for 53 coordination numbers. No formation energy or thermal conductivity was compared.", "properties": {"density": {"bar": "met", "least_change_taken_as_resolved": "12%"}, "Young's modulus": {"bar": "missed, with an error in a change of 21% (23% among films), against a bar of 11% and 64% for predicting no change", "least_change_taken_as_resolved": "26%"}, "refractive index": {"bar": "missed, with an error in a change of 4.1% among films, against a bar of 3.5% and 19% for predicting no change", "least_change_taken_as_resolved": "7%"}, "dielectric constant κ": {"bar": "missed, with an error in a change of 37% (45% among films), against a bar of 15% and 90% for predicting no change", "least_change_taken_as_resolved": "57%"}, "Tauc gap": {"bar": "missed, with an error in a change of 23%, against a bar of 9% and 39% for predicting no change", "least_change_taken_as_resolved": "26%"}, "mean bond length": {"bar": "missed, with an error in a change of 2.7% among films, against a bar of 2% and 22% for predicting no change", "least_change_taken_as_resolved": "4%"}, "mean coordination number": {"bar": "missed, with an error in a change of 13% (15% among films), against a bar of 10% and 69% for predicting no change", "least_change_taken_as_resolved": "17%"}}}, "atoms_in_the_cell": {"Hf": 14, "O": 68, "Ta": 16}, "density_g_per_cm3": 8.677, "youngs_modulus_gpa": 133.089, "mean_coordination": 6.233, "mean_bond_length_angstrom": 2.048, "formation_energy_ev_per_atom": -3.346, "static_dielectric_constant": 21.042, "refractive_index": 2.137, "tauc_gap_ev": 4.772, "bulk_modulus_gpa": 120.697, "shear_modulus_gpa": 50.557, "electronic_dielectric_constant": 4.401, "hse06_gap_between_levels_at_gamma_ev": 4.673, "failures": [], "structure_from_the_learned_potential": {"cubic_cell_side_angstrom": 10.753, "positions_angstrom": {"Hf": [[0.587, 0.725, 0.607], [6.997, 6.388, 5.289], [7.997, 2.105, 5.694], [2.522, 0.545, 4.991], [0.26, 5.912, 1.765], [1.063, 2.096, 8.295], [6.365, 3.661, 2.601], [9.132, 3.113, 0.554], [3.196, 2.645, 2.537], [3.709, 4.208, 9.871], [5.795, 9.337, 7.318], [3.734, 0.548, 9.649], [3.672, 5.903, 2.48], [4.993, 3.303, 5.733]], "O": [[0.591, 0.486, 3.912], [2.778, 6.516, 4.333], [6.687, 10.481, 2.474], [0.119, 7.457, 3.137], [0.405, 3.711, 7.578], [3.336, 0.508, 3.014], [0.189, 9.157, 5.749], [4.103, 1.555, 5.516], [7.421, 5.248, 3.642], [7.993, 2.914, 9.561], [4.043, 8.076, 2.126], [7.882, 5.519, 8.922], [1.837, 4.775, 2.934], [6.222, 4.98, 6.435], [1.695, 0.026, 8.994], [9.447, 0.848, 6.499], [0.318, 7.184, 10.557], [4.283, 4.073, 3.715], [1.356, 0.86, 6.689], [2.212, 5.341, 9.251], [5.107, 2.088, 2.101], [1.043, 9.685, 1.86], [10.182, 4.773, 10.63], [1.081, 5.953, 6.056], [10.164, 10.065, 10.573], [7.696, 4.578, 1.178], [9.149, 2.188, 4.113], [7.318, 8.43, 5.954], [6.384, 2.434, 7.06], [9.882, 1.54, 1.716], [1.972, 2.589, 4.296], [5.735, 8.526, 9.129], [7.479, 0.013, 10.516], [2.361, 9.153, 3.895], [10.289, 6.259, 8.132], [2.628, 0.502, 0.632], [7.697, 10.057, 7.842], [5.165, 6.812, 4.316], [9.108, 6.682, 1.257], [2.866, 2.447, 9.153], [10.663, 2.028, 9.954], [4.56, 10.673, 7.989], [7.301, 0.116, 5.408], [5.126, 9.461, 4.629], [4.838, 10.142, 0.591], [4.61, 7.782, 6.704], [0.099, 4.036, 4.885], [6.545, 2.84, 4.439], [3.553, 4.064, 1.071], [10.085, 9.503, 7.966], [1.86, 8.065, 8.327], [6.558, 7.715, 0.904], [5.199, 1.744, 10.276], [9.104, 9.593, 4.194], [3.001, 8.767, 10.624], [5.567, 5.504, 1.884], [8.931, 6.219, 5.763], [7.467, 2.224, 1.511], [1.376, 2.295, 1.816], [2.145, 6.475, 1.191], [10.147, 4.058, 2.283], [3.231, 4.185, 6.222], [2.767, 9.53, 6.222], [7.409, 7.773, 3.419], [8.431, 7.969, 9.787], [4.159, 6.491, 10.355], [8.639, 3.717, 6.807], [5.412, 4.245, 8.958]], "Ta": [[2.983, 9.727, 1.904], [0.057, 2.544, 3.364], [1.993, 4.734, 4.94], [7.406, 6.371, 1.996], [6.229, 0.922, 0.908], [9.007, 9.852, 6.264], [8.712, 9.731, 9.53], [10.199, 5.086, 6.554], [2.111, 7.072, 9.981], [7.11, 3.873, 8.246], [0.271, 9.24, 3.731], [9.403, 6.271, 9.739], [4.989, 8.148, 0.023], [6.96, 9.54, 4.0], [3.873, 8.003, 5.013], [1.322, 9.634, 7.467]]}}, "structure_relaxed_by_dft": {"cubic_cell_side_angstrom": 10.745, "positions_angstrom": {"Hf": [[0.603, 0.724, 0.605], [6.935, 6.416, 5.294], [7.983, 2.1, 5.688], [2.542, 0.545, 4.988], [0.249, 5.881, 1.754], [1.057, 2.106, 8.291], [6.363, 3.648, 2.597], [9.138, 3.099, 0.576], [3.194, 2.64, 2.525], [3.692, 4.272, 9.863], [5.822, 9.339, 7.345], [3.725, 0.602, 9.633], [3.685, 5.888, 2.492], [4.99, 3.316, 5.717]], "O": [[0.611, 0.497, 3.924], [2.76, 6.515, 4.335], [6.734, 10.478, 2.45], [0.116, 7.462, 3.116], [0.396, 3.705, 7.549], [3.332, 0.523, 3.023], [0.207, 9.159, 5.743], [4.111, 1.551, 5.52], [7.347, 5.242, 3.657], [7.99, 2.891, 9.579], [4.019, 8.052, 2.104], [7.821, 5.51, 8.953], [1.84, 4.764, 2.944], [6.2, 4.966, 6.415], [1.692, 0.045, 9.007], [9.463, 0.861, 6.482], [0.289, 7.18, 10.561], [4.302, 4.061, 3.691], [1.388, 0.85, 6.693], [2.159, 5.347, 9.232], [5.099, 2.074, 2.071], [1.053, 9.704, 1.869], [10.19, 4.764, 10.648], [1.031, 5.973, 6.039], [10.189, 10.034, 10.571], [7.703, 4.566, 1.194], [9.121, 2.166, 4.098], [7.337, 8.45, 5.96], [6.374, 2.422, 7.052], [9.881, 1.514, 1.718], [1.98, 2.591, 4.305], [5.762, 8.51, 9.131], [7.498, 0.012, 10.51], [2.373, 9.144, 3.873], [10.216, 6.255, 8.14], [2.655, 0.54, 0.636], [7.715, 10.071, 7.842], [5.132, 6.77, 4.214], [9.082, 6.668, 1.256], [2.864, 2.486, 9.137], [10.656, 2.034, 9.954], [4.532, 10.631, 8.0], [7.29, 0.12, 5.42], [5.131, 9.427, 4.522], [4.839, 10.134, 0.617], [4.732, 7.758, 6.627], [0.078, 4.017, 4.884], [6.534, 2.82, 4.433], [3.528, 4.056, 1.063], [10.103, 9.493, 7.959], [1.878, 8.079, 8.337], [6.524, 7.715, 0.938], [5.247, 1.729, 10.227], [9.116, 9.619, 4.185], [2.988, 8.773, 10.641], [5.558, 5.47, 1.829], [8.871, 6.185, 5.727], [7.477, 2.219, 1.533], [1.365, 2.292, 1.827], [2.135, 6.449, 1.193], [10.142, 4.044, 2.296], [3.228, 4.204, 6.208], [2.798, 9.492, 6.203], [7.415, 7.761, 3.448], [8.409, 7.965, 9.8], [4.138, 6.486, 10.324], [8.619, 3.711, 6.826], [5.384, 4.219, 8.929]], "Ta": [[3.002, 9.73, 1.904], [0.059, 2.521, 3.39], [1.965, 4.742, 4.941], [7.377, 6.357, 2.011], [6.242, 0.922, 0.899], [9.018, 9.847, 6.265], [8.733, 9.721, 9.527], [10.153, 5.1, 6.564], [2.079, 7.07, 9.988], [7.1, 3.839, 8.254], [0.278, 9.235, 3.721], [9.344, 6.255, 9.775], [4.973, 8.151, 0.028], [6.99, 9.55, 3.987], [3.881, 8.004, 4.977], [1.341, 9.643, 7.458]]}}, "run_times": ["melt and quench on the learned potential PET-MAD-S 1.6, 5 runs (98 to 102 atoms): 3,656 to 4,637 s each on 4 vCPUs (Intel Xeon).", "r²SCAN+rVV10 relaxation in VASP, 6 runs (98 to 102 atoms): 381 to 978 s each on 16 vCPUs (AMD EPYC, Intel Xeon).", "r²SCAN response to a field in VASP, 4 runs (98 atoms): 1,253 to 2,201 s each on 16 vCPUs (AMD EPYC, Intel Xeon).", "r²SCAN+rVV10 force constants in VASP, 4 runs (98 atoms): 542 to 942 s each on 16 vCPUs (AMD EPYC, Intel Xeon).", "r²SCAN+rVV10 elastic constants in VASP, 6 runs (98 to 102 atoms): 823 to 1,348 s each on 16 vCPUs (AMD EPYC, Intel Xeon).", "HSE06 levels in VASP, 4 runs (98 atoms): 168 to 307 s each on 16 vCPUs (AMD EPYC, Intel Xeon).", "r²SCAN optical spectrum in VASP, 4 runs (98 atoms): 431 to 757 s each on 16 vCPUs (AMD EPYC, Intel Xeon).", "melt and quench on the learned potential PET-MAD-S 1.6 (with VASP's single points, to correct its pressure) (98 atoms): 11,894 s on 4 vCPUs (AMD EPYC)."]}